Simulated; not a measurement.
{"formula": "Cd5(PO4)3Cl", "space_group": "P6_3/m", "property": "spin–orbit splittings at the band edges", "method": {"name": "r²SCAN with spin–orbit coupling", "program": "dft", "known_error": "In our tests on 11 semiconductors with no atom heavier than tellurium, r²SCAN's split-off energies were typically 5% under the measured ones (in Carrier and Wei, arXiv:cond-mat/0403409), while its gaps are usually too narrow, and its spin splittings have had only one test against measurement (Sakano et al., arXiv:1205.3005)."}, "notes": ["The bands, and so the gap, were made self-consistent with spin–orbit coupling, with no atom moved.", "The crystal has an inversion, which with time reversal keeps every level twofold, so no band's spins are split.", "The remaining notes are on the crystal's structure and ground state.", "The gap in r²SCAN is typically 20 to 30% too narrow, by our tests."], "structure": {"cell": {"a": 9.753, "c": 6.493}, "sites": [["Cd", "4f", "1/3", "2/3", 0.0049], ["Cd", "6h", 0.2745, 0.024, 0.25], ["P", "6h", 0.4053, 0.3783, 0.25], ["O", "6h", 0.149, 0.6441, 0.25], ["O", "6h", 0.5429, 0.1334, 0.25], ["O", "12i", 0.0765, 0.3459, 0.5597], ["Cl", "2a", 0, 0, 0.25]], "relaxed_in": "r²SCAN", "starting_structure": "a measured one from the Crystallography Open Database"}, "values": {"r²SCAN_gap_without_the_coupling_eV": 3.0, "r²SCAN_gap_with_the_coupling_eV": 3.0, "valence_top_at": "Γ", "conduction_bottom_at": "Γ", "valence_spin_splitting_meV": 0, "valence_spin_splitting_coefficient_α_eV_Å": 0, "conduction_spin_splitting_meV": 0, "conduction_spin_splitting_coefficient_α_eV_Å": 0}, "ground_state": {"method": "r²SCAN", "program": "dft", "energy_above_hull_meV_per_atom": 0, "magnetic_order": "none"}, "notes_on_the_results": {"notes": ["Without the coupling, neither edge is a threefold level that lies clear of the other bands, so no split-off energy is given."]}, "run_times": {"this_property": ["r²SCAN+SOC single point with band energies (42 atoms, 36 k-points, with a search for the band edges over many further k-points): 41 s on 16 vCPUs (AMD EPYC)."]}}